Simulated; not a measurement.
{"film": "Rh", "face": "Rh(211)", "precursor": "[RhCl(CO)2]2", "co_reactants": ["O2", "H2"], "about": "A calculated cycle of thermal atomic layer deposition (ALD), in growth on one face of the film itself, so it says nothing of nucleation on another material. Its values are calculated, and use a measurement only where they say so. The precursor and the process may never have been tried, and volatility wasn't calculated. * marks an adsorbed species, (g) a gas and (s) a solid. Formulas show which atoms are joined, and no multiple bonds.", "caveat": "In rev-vdW-DF2's tests of this slab with Cl, CO and an adatom, a finer k-mesh than the energies' moved an energy of adsorption by up to 0.02 eV (1.3%), a wider cell (where the site was the same) by 0.006 eV (0.4%), and more held layers by 0.03 eV (1.7%), where the percentages are of those energies' mean size. The clean slab has no moment in rev-vdW-DF2, but r²SCAN+rVV10 has a magnetic state that is 2 meV an atom lower, which isn't used.", "series": ["Thermal ALD on Rh(211) with O2 and then H2, in which the metal's precursor changes", "Thermal ALD on Rh(211) from [RhCl(CO)2]2, in which the co-reactant changes", "Thermal ALD from [RhCl(CO)2]2 and O2 and then H2, in which the film or its face changes"], "conditions": "[RhCl(CO)2]2 at 10 Pa for 2 s, then O2 at 100 Pa for 10 s, then H2 at 100 Pa for 10 s, each followed by 5 s in vacuum. Single RhCl(CO)2 units are in equilibrium with larger molecules, which are taken to land as such units with no barrier.", "method": {"slab": "The slab was cut from the crystal at rev-vdW-DF2's lattice (a = 3.811 Å), and is 8.4 Å thick, with its lowest 50% of atoms held. It has (111) terraces three atoms wide, between (100) steps.", "dft": "Plane-wave PAW DFT in our DFT code. Each adsorbed fragment and each step was calculated alone on a slab about 11 to 14 Å wide. Learned potentials proposed poses and paths, and rev-vdW-DF2 gave the structures and the adsorbates' harmonic vibrations. r²SCAN+rVV10, optB88-vdW and RPBE are single points on those. optB88-vdW is close kin to rev-vdW-DF2, so their agreement shows little. RPBE has no dispersion, and can leave a molecule unbound on those structures, which acts as a false barrier to its landing, so its kinetics means little for bulky precursors.", "network": "The steps were listed by rule: the loss of each ligand, the scissions of small fragments, chosen transfers of H and of ligands, and the ways to volatile products. A step outside that list may be faster. A metal complex or silane that any of our cycles doses is taken only in the pose in which it lands, even where a step makes it on the face. Some have a form that is lower by 0.2 to about 2 eV, so such a step can be far too slow. No step here joins C* to C2*, which can matter. ", "rates": "Harmonic transition-state theory, on the adsorbates' own modes less a saddle's lowest, with those under 50 cm⁻¹ raised to that, and ideal gases with their full entropy. There's no tunnelling, and equivalent paths count once. Diffusion and a molecule's landing in its adsorbed state are assumed to have no barrier. An atom joins or leaves a solid, with no barrier, as a bare adatom. On a flat face a lone one usually lies well above the solid, so the last ligand may leave more easily at a real step or island. A metal atom can also do so with one of the face's O, as at a kink, and in a further run with one halogen. Either can give etching, which may or may not be real. Where DFT's layers of a compound film's own elements, or of Al or Zn, gather into islands, atoms also pass straight between those and the solids, which can speed etching as well as growth, though a step's values are a lone adatom's. Other atoms first have to leave theirs.", "simulation": "Our own mean-field rate equations, with 15 sites a nm² and nothing fitted to measurements, ran from the clean face for up to 100 cycles. Residues can go on building up for thousands, so even a growth that isn't marked as still changing may later fall, or stop. By-products never return, one with a metal, Si or B but no C or H leaves no faster than its vapour pressure in that functional allows (where it isn't also a reactant, and the calculated solids and 100 Pa of O2 can make it up; RPBE's is often many powers of ten above the others', and can give false etching), and the face keeps its structure. In a cycle, residues stay on top and block the face, and a solid that their chemical potentials favour is only noted. The precursor was also run by itself, on the steps that all its cycles on this face share, and once more with its metal's carbides, nitrides, oxides and phosphides free to grow and one atomic layer of the film within reach. Any carbon of its own can also become graphite, with no barrier, in a third such run, and in no other. In those three its own O, and its N except on a nitride, are crowded as its other fragments are. No other solid has a surface of its own, so the model can miss the growth of an oxide that ends a real window. The cycles ended sooner only where they repeated exactly, or were very slow to integrate. Any others are marked as still changing if their deposit varied by over 5% plus 0.005 atoms a nm² in the last 30, unless they swing. A swing's mean can depend on the time steps. Bare foreign adatoms that are under 1e-20 a site name no solid, unless the face also holds islands of them, or bare carbon chains. A gas whose solids weren't calculated is assumed to have another halide's vapour pressure: RhCl3 takes RhI3's. In rev-vdW-DF2 at 300 °C, 37 pairs of one metal's like chlorides, bromides and iodides, of which at least one was under 100 Pa, differed by a mean 0.8 powers of ten (6% of the free energy of vaporisation), and Mo's and Rh's fluorides by up to 4.", "crowding": "A fragment's binding weakens as in DFT's layers of it, or of one with the same two or more atoms other than H, and steeply beyond the densest, which a small cell can make too sharp for a large ligand. Any other, and NH3, is raised by the layer's spreading pressure times its van der Waals footprint, and if it's volatile by at most its binding. Any attraction in DFT's layers is left out, unless single atoms gather into islands. A gas with a calculated vapour pressure counts as volatile above 1e-4 Pa, a sharp switch that can itself start or stop the growth. Only this cycle's own layers lend their curves, so another cycle on this face may crowd the same fragment differently. A molecule that may lie on top of the layer takes almost no room, so one that evaporates slowly can pile up past a layer. A metal complex's saddle is raised as its reactants are, and any other by the mean of its two sides. There are no hydrogen bonds between unlike species, so NH3 and H2O are hindered too much. In 5678 of our rev-vdW-DF2 calculations of a fragment or a saddle in a layer of another, made after this rule was chosen, the mean rise was 0.52 eV, and 0.80 eV by this rule, whose mean error was 0.50 eV (77% of the rises' mean size). 40% of those layers were of O, CO, Cl or F, and 75% on pure metals. A full layer can jam, since a step's products need their whole size in it, which can give a false lack of growth. Growth can be very sensitive to those sizes: making one residue 7% smaller cut one cycle's a hundredfold, and giving fragments that differ only in H their own sizes, in place of one, moved some onsets by over 200 K, in several functionals alike. The model also assumes that H crowds only H, that bare metal atoms crowd only each other, that a co-reactant's own O, N, halogen, Si, B, Al or Zn species crowd only each other (but for O beside a halide or oxide precursor), and that all the rest crowd each other. In DFT's layers those groups do crowd each other. The assumption stands in for a real layer's defects and for reactions on top of it, so the groups' amounts can add up to more than a real face holds. One further run has a single group."}, "checks_against_measurements": ["This model missed our pass mark against published processes (70% of each outcome right, and temperatures within 50 K, better than guessing their median and 75% in order). So did an earlier version, whose cases guided its changes. It ran at its own doses, on flat faces, and is fitted to no case, but wasn't built blind to any. Growth counted, self-limited or not, at any temperature that the paper tried, unless one foreign solid stayed favoured. The figures are rev-vdW-DF2's. Its new cases are too few for a pass. Of 6 processes that grew the metal, it grew it in 3, but all of those are just old cases with one more dose. In 6 that grew an oxide or a nitride, it grew no metal, but nothing else either. For 7 precursors, its temperatures of decomposition were a mean 219 K from the published ones (42% of the absolute temperature; +162 K with its sign), or 120 K (23%; +40 K) if their carbon can become graphite, against 85 K for guessing their median. Many of the published ones are only upper bounds, and one is disputed. On the old cases, which are no test of the changes, it grew the metal in 19 of the 24 that did (RPBE in 4, and rev-vdW-DF2 in 2 if every adsorbate crowds every other), and wrongly in 3 of the 11 that didn't. It was off by 78 K (16%; +58 K) in 18 lowest reported temperatures of growth, against 47 K for guessing, and by 267 K (50%; +255 K) in 8 of decomposition, or 126 K (24%; +37 K) with graphite, against 86 K. Temperatures outside 50 to 650 °C count as those ends, and without graphite 9 of the 15 precursors didn't decompose below 650 °C. Most of the processes that grew the metal burn the ligands of Ru, Rh or Ir, and none confirms the model's growth from a chloride, or of a silicide or an aluminide.", "Against the tabulated enthalpies of 26 whole reactions of 12 precursors (halides, carbonyls and RuO₄), for each molecule of precursor, the mean absolute error was 1.57 eV (47% of the mean size) in rev-vdW-DF2, 1.59 (47%) in r²SCAN+rVV10, 1.94 (57%) in optB88-vdW and 1.76 (52%) in RPBE. Every one was too far uphill in every method, so the methods' spread doesn't show this error. VASP repeated three of them in all but RPBE, and was a further 0.05 to 0.36 eV uphill (2% to 13% of the error). In rev-vdW-DF2, 93 differences between them of over 0.3 eV (5.1 on average) were 15% off, and 95% had the right sign. So rev-vdW-DF2 missed our pass mark (0.5 eV and 15%). For 3 that burn two precursors' ligands, the mean absolute error was 5.53 eV (8.9% of the mean size) in rev-vdW-DF2, 4.46 (7.1%) in r²SCAN+rVV10, 5.67 (9.1%) in optB88-vdW and 4.88 (7.8%) in RPBE. So rev-vdW-DF2 missed our pass mark (the same).", "Against 15 barriers of small molecules on Ru, Rh, Ir and NiAl, derived from measurements (three are those of functionals that match molecular beams, one of them RPBE), the mean absolute error was 0.41 eV (46% of the mean size) in rev-vdW-DF2, 0.50 (55%) in r²SCAN+rVV10, 0.35 (39%) in optB88-vdW and 0.16 (18%) in RPBE. On average rev-vdW-DF2 put the 7 from the gas 0.56 eV (77%) too low, the 5 splittings on the surface 0.29 eV (31%) too low and the 3 recombinations 0.28 eV (22%) too high. In rev-vdW-DF2, 29 differences between them of over 0.2 eV (0.87 on average) were 58% off, and 86% had the right sign. So rev-vdW-DF2 missed our pass mark (0.2 eV and 25%, with differences under 50% off and 85% right in sign). RPBE met it. Trends between faces are barely tested. No measured case had a halogen, a precursor or a large ligand, or was on Mo or a silicide.", "Against 9 binding energies of H, O and small molecules on Ru, Rh and Ir, derived from measurements, the mean absolute error was 0.33 eV (29% of the mean size) in rev-vdW-DF2, 0.49 (43%) in r²SCAN+rVV10, 0.33 (29%) in optB88-vdW and 0.29 (25%) in RPBE. In rev-vdW-DF2, all of them were too strong. RPBE's error is mostly that of NH₃ and two alkanes, which it binds too weakly or not at all. In rev-vdW-DF2, 7 differences between them of over 0.2 eV (0.61 on average) were 25% off, and 100% had the right sign. So rev-vdW-DF2 missed our pass mark (0.2 eV and 25%, with differences under 50% off and 85% right in sign). Trends between faces are barely tested. No measured case had a halogen, a precursor or a large ligand, or was on Mo or a compound."], "this_network": {"fragments": 50, "steps": {"with a saddle": 89, "with no saddle on their lowest proposed path": 3, "with an estimated top": 1, "dropped, since a fragment of theirs falls apart by itself": 3}, "layers": 11}, "how_steps_are_given": "Each functional's list is the reaction energy and the barrier (electronic, in eV), and log10 of the rate constant per second at 200, 300 and 400 °C. All are for the bare face, and count from reactants that lie apart, so crowding changes them. A rate is the constant times each reactant's coverage, and a landing's is for one site at its dose's pressure. The bonds and the prefactor are rev-vdW-DF2's, and the prefactor goes with the electronic barrier at 300 °C. The lists of fastest steps rank only scissions, chosen transfers and desorption, and not additions or most other reverse steps, which may be faster.", "cycle": {"simulation": "rev-vdW-DF2's at 125 °C", "outcome": "self-limited growth", "its last cycle's balance for each Rh atom, to two figures, without traces but with side reactions, which an endless supply of gas can make huge": "0.5 [RhCl(CO)2]2(g) + 0.5 H2(g) → Rh(s) + 2 CO(g) + 0.98 HCl(g)", "route": "One closed route along that cycle's net flows, for one unit of Rh. Others run beside it, so its net reaction needn't be the balance. On balance this route takes up no O2.", "net": {"reaction": "1/2 [RhCl(CO)2]2(g) + 1/2 H2(g) → Rh(s) + 2 CO(g) + HCl(g)", "electronic energy, and free energy at 200, 300 and 400 °C with each gas at 1 bar, in eV": {"rev-vdW-DF2": [1.66, 0.2, -0.08, -0.36], "r²SCAN+rVV10": [1.81, 0.35, 0.07, -0.21], "optB88-vdW": [1.69, 0.22, -0.06, -0.33], "RPBE": [1.7, 0.24, -0.04, -0.32]}, "agreement": "The functionals disagree on the sign at 300 °C, where they differ by up to 0.15 eV.", "by_other_methods": {"about": "Enthalpy at 298 K, partly from measurement. The gases and the solid's free atoms are in each method, in Gaussians, with rev-vdW-DF2's vibrations. The atoms condense by their elements' measured enthalpies of sublimation (CRC Handbook, 2000), and a compound forms from its elements in rev-vdW-DF2. It has no spin–orbit coupling, whose lowering of a heavy atom would put deposition further downhill. No rate or simulation uses it. Against the tabulated enthalpies of 12 reductions of gaseous halides and oxides by H₂, the mean absolute error was 0.46 eV (20% of the mean size) in ωB97M-V, 0.55 (23%) in ωB97M(2) and 0.35 (15%) in CCSD(T). So ωB97M-V missed our pass mark (0.5 eV and 15%). On the 26 reactions by which the slabs' methods were checked, the mean absolute error was 0.72 eV (21% of the mean size) in ωB97M-V, 0.85 (25%) in ωB97M(2) and 0.32 (9.4%) in CCSD(T). On the 3 that burn ligands, the mean absolute error was 1.68 eV (2.7% of the mean size) in ωB97M-V, 1.68 (2.7%) in ωB97M(2) and 0.32 (2.1%) in CCSD(T) (on the 1 that gave a value). No scored case had Rh or Ir.", "enthalpy_at_25_°C_eV": {"ωB97M-V": 0.56, "ωB97M(2)": 1.15}}}, "doses": [{"dose": "[RhCl(CO)2]2", "sum": "1/2 [RhCl(CO)2]2(g) → 2/3 Rh(s) + 1/3 RhCl3* + 2 CO(g)", "steps": [{"step": "[RhCl(CO)2]2(g) → 2 RhCl(CO)2*", "times": "1/2", "rev-vdW-DF2": [-6.38, 0.0, 3.6, 3.6, 3.5], "r²SCAN+rVV10": [-7.22, 0.0, 3.6, 3.6, 3.5], "optB88-vdW": [-6.15, 0.0, 3.6, 3.6, 3.5], "RPBE": [-3.46, 0.0, 3.6, 3.5, 2.6]}, {"step": "RhCl(CO)2* → RhCl(CO)* + CO*", "rev-vdW-DF2": [-0.51, 0.04, 12.2, 12.3, 12.3], "r²SCAN+rVV10": [-0.55, 0.05, 12.1, 12.2, 12.3], "optB88-vdW": [-0.5, 0.01, 12.5, 12.5, 12.6], "RPBE": [-0.61, 0.01, 12.5, 12.5, 12.5], "bonds_at_the_saddle": "Rh–C 2.33 Å", "log10_prefactor": 12.7}, {"step": "RhCl(CO)* → RhCl* + CO*", "rev-vdW-DF2": [-0.15, 0.28, 10.1, 10.6, 11.0], "r²SCAN+rVV10": [-0.14, 0.3, 9.9, 10.4, 10.8], "optB88-vdW": [-0.16, 0.22, 10.7, 11.1, 11.4], "RPBE": [-0.23, 0.23, 10.6, 11.1, 11.4], "bonds_at_the_saddle": "Rh–C 2.57 Å", "log10_prefactor": 13.1}, {"step": "RhCl* → Rh* + Cl*", "times": "2/3", "rev-vdW-DF2": [-0.03, 0.23, 10.4, 10.8, 11.1], "r²SCAN+rVV10": [0.0, 0.24, 10.3, 10.7, 11.0], "optB88-vdW": [-0.06, 0.19, 10.8, 11.1, 11.4], "RPBE": [-0.1, 0.2, 10.7, 11.1, 11.3], "bonds_at_the_saddle": "Rh–Cl 2.63 Å", "log10_prefactor": 12.8}, {"step": "RhCl* + Cl* → RhCl2*", "times": "1/3", "rev-vdW-DF2": [0.36, 0.5, 7.3, 8.2, 8.8], "r²SCAN+rVV10": [0.36, 0.49, 7.4, 8.3, 8.9], "optB88-vdW": [0.35, 0.5, 7.3, 8.2, 8.8], "RPBE": [0.51, 0.62, 5.9, 7.1, 7.9], "bonds_at_the_saddle": "Rh–Cl 3.14 Å", "log10_prefactor": 12.5}, {"step": "RhCl2* + Cl* → RhCl3*, with no saddle by assumption", "times": "1/3", "note": "Many starts of RhCl3* fell apart as they relaxed on the learned potential PET-MAD, so the simulation lets it split and rejoin with no saddle, beside any path that has one. DFT didn't test that.", "reaction_energy_eV": {"rev-vdW-DF2": 0.46, "r²SCAN+rVV10": 0.48, "optB88-vdW": 0.44, "RPBE": 0.63}}, {"step": "CO* → CO(g)", "times": "2", "rev-vdW-DF2": [2.17, 2.17, -6.7, -2.8, -0.1], "r²SCAN+rVV10": [2.37, 2.37, -8.8, -4.5, -1.6], "optB88-vdW": [2.11, 2.11, -6.1, -2.3, 0.3], "RPBE": [1.76, 1.76, -2.3, 0.9, 3.0], "log10_prefactor": 16.3}, {"step": "Rh* → Rh(s)", "times": "2/3", "reaction_energy_eV": {"rev-vdW-DF2": -0.4, "r²SCAN+rVV10": -0.39, "optB88-vdW": -0.38, "RPBE": -0.34}}]}, {"dose": "H2", "sum": "1/3 RhCl3* + 1/2 H2(g) → 1/3 Rh(s) + HCl(g)", "steps": [{"step": "RhCl3* → RhCl2* + Cl*, with no saddle by assumption", "times": "1/3", "note": "Many starts of RhCl3* fell apart as they relaxed on the learned potential PET-MAD, so the simulation lets it split and rejoin with no saddle, beside any path that has one. DFT didn't test that.", "reaction_energy_eV": {"rev-vdW-DF2": -0.46, "r²SCAN+rVV10": -0.48, "optB88-vdW": -0.44, "RPBE": -0.63}}, {"step": "RhCl2* → RhCl* + Cl*", "times": "1/3", "rev-vdW-DF2": [-0.36, 0.14, 11.0, 11.3, 11.5], "r²SCAN+rVV10": [-0.36, 0.13, 11.1, 11.4, 11.5], "optB88-vdW": [-0.35, 0.15, 10.9, 11.2, 11.4], "RPBE": [-0.51, 0.11, 11.3, 11.5, 11.6], "bonds_at_the_saddle": "Rh–Cl 3.14 Å", "log10_prefactor": 12.5}, {"step": "H2(g) → H2*", "times": "1/2", "rev-vdW-DF2": [-0.59, 0.0, 5.8, 5.7, 5.7], "r²SCAN+rVV10": [-0.75, 0.0, 5.8, 5.7, 5.7], "optB88-vdW": [-0.52, 0.0, 5.8, 5.7, 5.7], "RPBE": [-0.38, 0.0, 5.8, 5.7, 5.7]}, {"step": "RhCl* → Rh* + Cl*", "times": "1/3", "values": "as above"}, {"step": "H2* → 2 H*, with no saddle by assumption", "times": "1/2", "note": "Many starts of H2* fell apart as they relaxed on the learned potential PET-MAD, so the simulation lets it split and rejoin with no saddle, beside any path that has one. DFT didn't test that.", "reaction_energy_eV": {"rev-vdW-DF2": -0.54, "r²SCAN+rVV10": -0.6, "optB88-vdW": -0.52, "RPBE": -0.48}}, {"step": "Cl* + H* → HCl(g)", "note": "No minimum was found for HCl*, whose pieces stand for it.", "rev-vdW-DF2": [2.16, 2.16, -7.6, -3.6, -0.9], "r²SCAN+rVV10": [2.46, 2.46, -10.7, -6.2, -3.0], "optB88-vdW": [2.15, 2.15, -7.5, -3.5, -0.8], "RPBE": [1.63, 1.63, -1.9, 1.1, 3.1], "log10_prefactor": 15.4}, {"step": "Rh* → Rh(s)", "times": "1/3", "values": "as above"}]}]}, "competing_reactions": {"fastest_steps_of_each_reactant_and_ligand": {"RhCl(CO)2*": [{"step": "RhCl(CO)2* → Rh(CO)2* + Cl*", "note": "Its lowest proposed path had no saddle. Any further barrier is the height of a pose on that path over the lowest one.", "rev-vdW-DF2": [-0.54, 0.0, 13.0, 13.1, 13.1], "r²SCAN+rVV10": [-0.56, 0.0, 13.0, 13.1, 13.1], "optB88-vdW": [-0.53, 0.0, 13.0, 13.1, 13.1], "RPBE": [-0.71, 0.0, 13.0, 13.1, 13.1], "log10_prefactor": 13.1}, {"step": "RhCl(CO)2* → RhCl(CO)* + CO*", "values": "as above"}, {"step": "RhCl(CO)2* + O* → RhCl(CO)* + CO2*", "note": "Its top is the highest of several saddles.", "rev-vdW-DF2": [0.11, 1.18, 0.2, 2.4, 4.0], "r²SCAN+rVV10": [-0.09, 1.24, -0.4, 1.9, 3.6], "optB88-vdW": [0.21, 1.16, 0.5, 2.7, 4.2], "RPBE": [0.44, 1.25, -0.5, 1.8, 3.5], "bonds_at_the_saddle": "Rh–C 1.98 Å, C–O 1.74 Å", "log10_prefactor": 12.8}, {"step": "RhCl(CO)2* → RhCl(CO)2(g)", "rev-vdW-DF2": [4.38, 4.38, -28.6, -20.6, -15.0], "r²SCAN+rVV10": [4.92, 4.92, -34.4, -25.4, -19.1], "optB88-vdW": [4.29, 4.29, -27.6, -19.8, -14.3], "RPBE": [2.63, 2.63, -10.0, -5.2, -1.9], "log10_prefactor": 17.9}], "O2*": [{"step": "O2* → 2 O*", "rev-vdW-DF2": [-2.45, 0.23, 10.8, 11.2, 11.5], "r²SCAN+rVV10": [-2.6, 0.33, 9.7, 10.3, 10.7], "optB88-vdW": [-2.46, 0.2, 11.1, 11.4, 11.7], "RPBE": [-2.34, 0.22, 10.9, 11.3, 11.6], "bonds_at_the_saddle": "O–O 1.72 Å", "log10_prefactor": 13.2}, {"step": "O2* → O2(g)", "rev-vdW-DF2": [2.22, 2.22, -6.6, -2.6, 0.2], "r²SCAN+rVV10": [2.15, 2.15, -5.9, -2.0, 0.7], "optB88-vdW": [2.24, 2.24, -6.9, -2.8, 0.0], "RPBE": [1.64, 1.64, -0.4, 2.5, 4.5], "log10_prefactor": 16.9}], "H2*": [{"step": "H2* → 2 H*", "rev-vdW-DF2": [-0.54, 0.01, 13.0, 13.1, 13.1], "r²SCAN+rVV10": [-0.6, 0.0, 13.0, 13.1, 13.1], "optB88-vdW": [-0.52, 0.03, 13.0, 13.1, 13.1], "RPBE": [-0.48, 0.02, 13.0, 13.1, 13.1], "bonds_at_the_saddle": "H–H 1.06 Å", "log10_prefactor": 13.2}, {"step": "H2* → H2(g)", "rev-vdW-DF2": [0.59, 0.59, 8.3, 9.3, 10.0], "r²SCAN+rVV10": [0.75, 0.75, 6.5, 7.8, 8.7], "optB88-vdW": [0.52, 0.52, 9.0, 9.8, 10.4], "RPBE": [0.38, 0.38, 10.5, 11.1, 11.5], "log10_prefactor": 14.4}], "CO*": [{"step": "CO* → C* + O*", "rev-vdW-DF2": [0.45, 1.7, -5.8, -2.8, -0.6], "r²SCAN+rVV10": [0.34, 1.67, -5.5, -2.5, -0.4], "optB88-vdW": [0.59, 1.78, -6.7, -3.5, -1.2], "RPBE": [0.75, 2.07, -9.8, -6.0, -3.4], "bonds_at_the_saddle": "C–O 2.04 Å", "log10_prefactor": 12.2}, {"step": "CO* → CO(g)", "values": "as above"}]}, "the_precursor_alone": {"about": "One dose and purge of the precursor on the clean face at 400 °C, in rev-vdW-DF2's simulation.", "gases_given_off_less_taken_up_per_nm2": {"CO(g)": 6400, "RhCl(CO)2(g)": -2700, "Cl2(g)": 1600, "[RhCl(CO)2]2(g)": -230, "Cl(g)": 0.023}, "left_on_each_nm2": {"Cl*": 2.2, "RhCl3*": 2.0}, "doubt": "For its gases to leave at 400 °C, the model's crowding has to weaken their binding: Cl2's by at least 2.7 eV. On a real face they may stay, or react in another way.", "one_of_its_routes": "RhCl(CO)2(g) → Rh(s) + 1/2 Cl2(g) + 2 CO(g)", "steps": [{"step": "RhCl(CO)2(g) → RhCl(CO)2*", "rev-vdW-DF2": [-4.38, 0.0, -1.6, 0.5, 2.0], "r²SCAN+rVV10": [-4.92, 0.0, -2.8, -0.5, 1.1], "optB88-vdW": [-4.29, 0.0, -1.8, 0.4, 1.8], "RPBE": [-2.63, 0.0, 1.5, 3.0, 3.6]}, {"step": "RhCl(CO)2* → RhCl(CO)* + CO*", "values": "as above"}, {"step": "RhCl(CO)* → RhCl* + CO*", "values": "as above"}, {"step": "RhCl* → Rh* + Cl*", "values": "as above"}, {"step": "CO* → CO(g)", "times": "2", "values": "as above"}, {"step": "2 Cl* → Cl2(g)", "times": "1/2", "note": "No minimum was found for Cl2*, whose pieces stand for it.", "rev-vdW-DF2": [4.93, 4.93, -36.4, -27.4, -21.1], "r²SCAN+rVV10": [5.48, 5.48, -42.3, -32.2, -25.2], "optB88-vdW": [4.94, 4.94, -36.5, -27.5, -21.2], "RPBE": [4.22, 4.22, -28.8, -21.1, -15.8], "log10_prefactor": 15.9}, {"step": "Rh* → Rh(s)", "values": "as above"}]}, "by_thermodynamics": {"about": "Each reactant's most favourable overall reaction by itself or with the film, whatever its rate, among the calculated solids and this network's gases, by rev-vdW-DF2's free energy at 300 °C.", "[RhCl(CO)2]2": {"reaction": "[RhCl(CO)2]2(g) → 2 Rh(s) + 2 C(s) + 2 CO2(g) + Cl2(g)", "electronic energy, and free energy at 200, 300 and 400 °C with each gas at 1 bar, in eV": {"rev-vdW-DF2": [-0.03, -0.9, -1.07, -1.24], "r²SCAN+rVV10": [0.23, -0.64, -0.81, -0.98], "optB88-vdW": [0.19, -0.68, -0.85, -1.02], "RPBE": [0.94, 0.07, -0.1, -0.27]}, "agreement": "The functionals agree on the sign at 300 °C, where they differ by up to 0.97 eV, or 137% of its mean size."}, "O2": {"reaction": "Rh(s) + O2(g) → RhO2(s)", "electronic energy, and free energy at 200, 300 and 400 °C with each gas at 1 bar, in eV": {"rev-vdW-DF2": [-2.83, -1.84, -1.65, -1.45], "r²SCAN+rVV10": [-3.03, -2.04, -1.85, -1.66], "optB88-vdW": [-3.05, -2.07, -1.87, -1.68], "RPBE": [-1.83, -0.85, -0.65, -0.46]}, "agreement": "The functionals agree on the sign at 300 °C, where they differ by up to 1.22 eV, or 81% of its mean size."}, "H2": "none"}, "decomposition_in_the_gas": {"method": "Single points in Gaussian bases in our DFT code, on PBE0-D3(BJ) structures, for the single steps that a search with the learned potential OrbMol-v2 found likeliest. Saddles have transition-state theory's rates, and bonds that break without one a ceiling, from rejoining at every collision. The rates are for 10 Pa of the vapour in 100 Pa of N2, and are forward ones alone, so less is lost where the products rejoin. Surfaces, chains and routes of several steps aren't counted, and can be far faster. Against 5 measured rates of silanes' and aluminium alkyls' eliminations at high pressure, the rates were off by a mean factor of 18.1 in ωB97M-V, 19.8 in PBE0-D3(BJ) and 86.0 in r²SCAN-D4. As free-energy barriers, in ωB97M-V, 8 differences between them of over 0.2 eV (0.68 on average) were 29% off, and 100% had the right sign. So ωB97M-V missed our pass mark (tenfold, with differences under 50% off and 85% right in sign). No transition metal's rate was checked, nor the slowing at low pressure. These rates aren't in the simulation.", "[RhCl(CO)2]2": {"fastest_at_400_°C": "Rh2Cl2(CO)4 → Rh2Cl2(CO)3 + CO", "log10 of a ceiling on the calculated channels' forward rate per second at 200, 300 and 400 °C": {"ωB97M-V": [-3.2, 0.6, 3.3], "PBE0-D3(BJ)": [-6.4, -2.0, 1.1], "r²SCAN-D4": [-8.6, -3.8, -0.5], "ωB97M(2)": [-6.1, -1.8, 1.2]}, "notes_on_the_results": {"doubts": ["The splitting of Rh2Cl2(CO)4 isn't counted as decomposition. In ωB97M-V, under 0.1% of the formula units in 10 Pa are single RhCl(CO)2 at 100 °C, and 0.156% at 400 °C. The total lacks their reactions with each other, and the oligomers' own channels, but for a neutral ligand's loss."]}}, "O2": {"fastest_at_400_°C": "O2 → 2 O", "log10 of a ceiling on the calculated channels' forward rate per second at 200, 300 and 400 °C": {"ωB97M-V": [-48.3, -38.7, -32.0], "PBE0-D3(BJ)": [-49.1, -39.4, -32.5], "r²SCAN-D4": [-51.4, -41.2, -34.1], "ωB97M(2)": [-47.9, -38.4, -31.7], "CCSD(T)": [-45.8, -36.6, -30.2]}}, "H2": {"fastest_at_400_°C": "H2 → 2 H", "log10 of a ceiling on the calculated channels' forward rate per second at 200, 300 and 400 °C": {"ωB97M-V": [-39.8, -31.6, -25.8], "PBE0-D3(BJ)": [-38.0, -30.1, -24.5], "r²SCAN-D4": [-39.4, -31.3, -25.6], "ωB97M(2)": [-39.8, -31.6, -25.8], "CCSD(T)": [-40.2, -31.9, -26.1]}}}}, "simulated_growth": {"about": "Simulated every 25 °C. Growth is the metal's atoms a nm² in the last cycle, and counts from 0.15. It's unlimited, as in chemical vapour deposition, if it's over 30 or if a dose of the precursor by itself still deposits over a quarter as much after 200 to 1,900 s of it, on the shared steps, which lack any traps or routes that this cycle's add. That deposit may then still be changing, by tenfold or more. What one reactant deposits otherwise is named at about that share, and etching is a net loss of the metal. Such rates assume an endless supply of gas. Self-limited growth needn't be saturated, since the cycle may clear the residues that stop a reactant by itself. A window is where growth is self-limited, the metal's share of the deposit is within 9 at.% of the film's, the precursor doesn't go on depositing with its residues, and no foreign solid is named. One is named only if it's favoured at the end of every dose (in unlimited growth, of the precursor's), among the elements and the incomplete set of compounds, nearly all binary, that were calculated. The face also has to hold over one atom a nm² of each of its foreign elements, even if only in whole ligands, so a solid may be favoured within a window too. Of several, the one that gains most for each of its atoms is named, though another may be more stable. All four functionals put every checked deposition from a halide, a carbonyl or RuO4 too far uphill, by about half of its enthalpy's mean size, so a lack of growth, or etching, may be false even where they agree.", "doubt": "In the model all sites are alike, and each fragment and top has the best place that was found, so on this face every site can act as the step's edge, and the terraces have no paths of their own. The precursor's carbon has no sink in the model's main runs, so any that stays shuts the face, and limits the growth by assumption. A lack of deposition by the precursor alone, or a window's upper end, is therefore no sign that it's stable. In the other limit, if its carbon can also become graphite with no barrier, which may be too easy, the precursor alone first goes on depositing at 175 °C in rev-vdW-DF2. Only bare C atoms and chains become graphite, so any other fragments can jam the face, and delay that by over 100 K. RhCl3 (which is assumed to be as volatile as RhI3) or RhO2 leaves as fast as its vapour pressure in the model allows at 475 to 575 °C in rev-vdW-DF2; 550 to 650 °C in r²SCAN+rVV10; 525 to 650 °C in optB88-vdW; 75 and 350 to 425 °C in RPBE. That rate is an upper bound, and the pressure can be several powers of ten off, so any etching, onset or end of growth there is unsure.", "rev-vdW-DF2": {"°C": [100, 150, 200, 250, 300, 350, 400], "Rh in a cycle": [5.1, 4.3, 9.1, 20, 110, 680, 3200], "Rh from the precursor alone, with no sink for its carbon": [0, 0.032, 0.72, 11, 100, 670, 3200], "Rh from the precursor alone, if its residues can form solids, and its carbon graphite, with no barrier": [0, 0.032, 0.72, 11, 100, 670, 3200], "C left in broken ligands by its first dose": [0, 0, 0, 0, 0, 0, 0]}, "r²SCAN+rVV10": {"outcomes": {"50 to 250 °C": "self-limited growth", "275 to 650 °C": "unlimited growth"}, "°C": [100, 150, 200, 250, 300, 350, 400], "Rh in a cycle": [5.7, 7.3, 4.4, 5.2, 16, 71, 370], "Rh from the precursor alone, with no sink for its carbon": [0, 0, 0.034, 0.53, 7.0, 62, 360], "Rh from the precursor alone, if its residues can form solids, and its carbon graphite, with no barrier": [0, 0, 0.034, 0.53, 7.0, 62, 360], "C left in broken ligands by its first dose": [0, 0, 0, 0, 0, 0, 0]}, "optB88-vdW": {"outcomes": {"50 to 225 °C": "self-limited growth", "250 to 650 °C": "unlimited growth"}, "°C": [100, 150, 200, 250, 300, 350, 400], "Rh in a cycle": [3.3, 4.0, 8.4, 16, 78, 450, 2100], "Rh from the precursor alone, with no sink for its carbon": [0, 0.018, 0.44, 7.4, 70, 440, 2100], "Rh from the precursor alone, if its residues can form solids, and its carbon graphite, with no barrier": [0, 0.018, 0.44, 7.4, 70, 440, 2100], "C left in broken ligands by its first dose": [0, 0, 0, 0, 0, 0, 0]}, "RPBE": {"outcomes": {"50 to 175 °C": "self-limited growth", "200 to 650 °C": "unlimited growth"}, "°C": [100, 150, 200, 250, 300, 350, 400], "Rh in a cycle": [6.0, 8.5, 15, 120, 1100, 6500, 24000], "Rh from the precursor alone, with no sink for its carbon": [0.0093, 0.34, 6.9, 110, 1100, 6500, 24000], "Rh from the precursor alone, if its residues can form solids, and its carbon graphite, with no barrier": [0.0093, 0.34, 6.9, 110, 1100, 6500, 24000], "C left in broken ligands by its first dose": [0, 0, 0, 0, 0, 0, 0]}, "rev-vdW-DF2, if every adsorbate crowds every other": {"50 to 200 °C": "self-limited growth", "225 to 650 °C": "unlimited growth"}, "rev-vdW-DF2, if a metal atom can join or leave the film with one halogen, as at a kink": {"50 to 200 °C": "self-limited growth", "225 to 650 °C": "unlimited growth"}}, "one_simulated_cycle": {"about": "Cycle 3 of rev-vdW-DF2's simulation at 125 °C, on each nm². Only the largest amounts are given.", "doses": [{"dose": "[RhCl(CO)2]2", "gases_given_off_less_taken_up": {"CO(g)": 8.2, "[RhCl(CO)2]2(g)": -2.0, "HCl(g)": 0.32}, "left_after_its_purge": {"RhCl3*": 2.9}}, {"dose": "O2", "gases_given_off_less_taken_up": {"Cl2(g)": 0.035, "O2(g)": -0.027}, "left_after_its_purge": {"RhCl3*": 2.8, "Cl*": 0.27}}, {"dose": "H2", "gases_given_off_less_taken_up": {"HCl(g)": 3.7, "H2(g)": -2.1, "H2O(g)": 0.054}, "left_after_its_purge": {"Cl*": 4.8, "H*": 0.32}}]}, "simulated_window_up_to_400_°C": {"rev-vdW-DF2": "50 to 200 °C", "r²SCAN+rVV10": "50 to 250 °C", "optB88-vdW": "50 to 225 °C", "RPBE": "50 to 175 °C", "agreement": "All have one, and share 50 to 175 °C.", "rev-vdW-DF2, if every adsorbate crowds every other": "50 to 200 °C", "rev-vdW-DF2, if a metal atom can join or leave the film with one halogen, as at a kink": "50 to 200 °C", "what the precursor's own deposition leaves of each window if its carbon can also become graphite with no barrier": {"rev-vdW-DF2": "50 to 200 °C", "r²SCAN+rVV10": "50 to 250 °C", "optB88-vdW": "50 to 225 °C", "RPBE": "50 to 175 °C"}}}